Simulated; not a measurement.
{"formula": "W4Ni2C", "space_group": "Fd-3m", "property": "Bader charges", "method": {"name": "r²SCAN, with Bader's analysis of the density", "program": "our DFT code", "known_error": "In our tests on over 100 crystals, our DFT code's and VASP's mean charges of an element differed by 0.01 e in the median, and by about 0.3 e at most, in perchlorates, where our DFT code's match a calculation with all the electrons."}, "notes": ["Sites are numbered by element in the order of the structure's list, and are given only where an element's atoms differ by 0.05 e or more.", "A Bader charge is not an oxidation state: in a salt it's usually smaller, and in an alloy it also counts how the atoms share the space.", "Our own script averages the atoms' charges, and gives any maximum of the density on a bond between two like atoms of a non-metal or metalloid to those atoms.", "Electrons between the atoms, as in an electride, count as an atom's unless the density has a maximum there.", "The values leave out spin–orbit coupling."], "values": {"mean_charges_e": {"W": 0.71, "Ni": -0.51, "C": -1.82}, "charges_of_unlike_sites_e": {"W1": 0.46, "W2": 0.79}, "mean_basin_volumes_Å3": {"W": 14.2, "Ni": 11.3, "C": 9.4}}, "structure": {"origin_choice": 2, "cell": {"a": 11.246}, "sites": [["W", "16c", 0, 0, 0], ["W", "48f", 0.4339, 0.125, 0.125], ["Ni", "32e", 0.208, 0.208, 0.208], ["C", "16d", 0.5, 0.5, 0.5]], "relaxed_in": "r²SCAN", "starting_structure": "a calculated one from the Materials Project"}, "ground_state": {"method": "r²SCAN", "program": "our DFT code", "energy_above_hull_meV_per_atom": 2, "magnetic_order": "none"}, "run_times": {"this_property": ["Our DFT code, r²SCAN single point with Bader charges (28 atoms, 7×7×7 k-mesh): 55 s on 16 vCPUs (AMD EPYC)."]}}